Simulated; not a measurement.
{"material": "A free film of cubic (Fm-3m) ZrO2 with (110) faces, 12 layers of cations thick, at its crystal's own lattice, bare", "series": ["A free film of cubic (Fm-3m) ZrO2 with (110) faces, at its crystal's own lattice, bare. What changes is the thickness.", "A free film of ZrO2 with faces that come from the fluorite cube's {110}, 12 layers of cations thick, at its crystal's own lattice, bare. What changes is the phase and its face.", "A free film of a compound in the phase cubic (Fm-3m) with (110) faces, 12 layers of cations thick, at its crystal's own lattice, bare. What changes is the compound."], "method": "Plane-wave PAW DFT in VASP 6.6.1, with static nuclei and a 600 eV cutoff, on a neutral periodic film of Zr24O48 with 14 Å of vacuum and a dipole correction. It was cut from the crystal's r²SCAN+rVV10 structure (indexed on a cell of 5.080, 5.080 and 5.080 Å at 90.0°, 90.0° and 90.0°), with a face of 5.080 × 7.184 Å at 90.0°. Energies are on a 2×1 k-mesh that is shifted off Γ. Levels are on a 2×2 one with Γ, which can miss a band's edge, and so are HSE06's energies, as differences from r²SCAN+rVV10's. One-shot HSE06 is HSE06's energy and levels on r²SCAN+rVV10's orbitals, without self-consistency. There is no vibrational energy, substrate or electrode. The learned potential PET-MAD, with an electrostatic term of ours, relaxed 196 arrangements of a face on 1 cut between the layers of cations, with the inside held, and then 32 whole films. It also relaxed 1 start made from the forms that like films take at another thickness or strain, in a smaller cell or in a like compound. With steps from PET-MAD, r²SCAN+rVV10 relaxed 4 structures, and this is the lowest that keeps the phase. The others ended -0.90, -1.28 and -1.33 eV from it. One that only DFT keeps may have little or no barrier against leaving its phase. No larger cell was searched, and no other phase unless this film or a like one fell into it. It was held to the symmetry that it was cut with. The other functionals' values are single points on that structure and on its crystal's. By our own marks, a film keeps its phase if at most a twentieth of its middle layers' bonds break, as few are new, and as vectors they lie within 0.11 Å of the crystal's on average. A bond that moves by over 1.2 Å counts as broken.", "known_errors": ["r²SCAN+rVV10's bare surface energies, as means over Wulff shapes, against 17 measured on oxides, nearly all by calorimetry on powders: 28% off on average (our mark is 25%), and 7 are too large in size; the changes between them are 79% off (mark 50%), and 37 of 49 go the right way. This missed our marks. The measurements disagree too: monoclinic ZrO2 has 3.45 J/m² by its heat of solution (Radha et al., 2009), and 1.93 by that of adsorbing water (Drazin and Castro, 2015).", "r²SCAN+rVV10's shifts of the outer atoms, against 18 from diffraction on TiO2, Al2O3, MgO and ZnO: 64% off on average (our mark is 40%), and 12 are too large in size; 16 of 18 have the right sign. This missed our marks.", "The crystals' ionisation energies in HSE06, one-shot or self-consistent, against 9 from photoemission on oxides and GaN: 7% off on average (our mark is 10%), and 3 are too large in size; the changes between them are 71% off (mark 50%), and 24 of 27 go the right way. This missed our marks.", "A search with twice the effort, from another seed, found a lower form, by over 0.02 J/m², in 0 of 40 bare films that keep their phase. The largest gain was 0.00 J/m², or 0% of their mean surface energy.", "The records give the forms so found, but a film with no such start may have missed as much.", "In PBEsol, Quantum ESPRESSO's energies for each area differ from VASP's by 1.1% on average, in 82 of our bare films.", "On average over the 319 of our bare ZrO2 films that had both, one-shot HSE06 differs from self-consistent HSE06 by 0.2% in the energy for each area, +0.05 eV (+0.6%) in the ionisation energy and +0.12 eV (+2.4%) in the gap."], "thickness_at_the_crystal's_density_nm": 2.16, "r²SCAN+rVV10_phase": "Of the 96 bonds that its middle has as cut, it has broken 0, and it has made 0 new. As vectors they lie 0.04 Å from the crystal's. The coordination there is 8.0. So it keeps its phase, but only while its symmetry is held. Without its symmetry, the lowest film that was found lies 1.33 eV a cell (55 meV per cation) lower in r²SCAN+rVV10, at the same lattice. Of the 96 bonds that that one's middle has as cut, it has broken 0, and it has made 0 new. As vectors they lie 0.25 Å from the crystal's. The coordination there is 6.8. So it has left its phase, as it was cut. Of the compound's crystals that we calculated, each turned and strained to fit, the nearest to its middle is tetragonal (P4₂/nmc), with the atoms a root-mean-square 0.04 Å off, and the next is cubic P-43m (the rhombohedral R3m phase before any strain), at 0.17 Å.", "energies": {"about": "The film's energy over that of its crystal, for the area of its two faces, so it's their mean.", "surface_energy_J_per_m2": {"r²SCAN+rVV10": 1.756, "r²SCAN": 1.508, "PBEsol": 1.415, "LDA": 1.652, "one-shot HSE06": 1.42, "spread_as_percent_of_the_main_value": 19}, "the_compound's_usual_phase": "monoclinic (P2₁/c)", "the_film's_energy_over_that_phase's_crystal_meV_per_cation": {"r²SCAN+rVV10": 471.4, "r²SCAN": 453.8, "PBEsol": 411.8, "LDA": 408.5, "one-shot HSE06": 444.0}, "its_own_crystal's_part_of_that_meV_per_cation": {"r²SCAN+rVV10": 138.1, "r²SCAN": 167.6, "PBEsol": 143.3, "LDA": 94.9, "one-shot HSE06": 174.4}}, "r²SCAN+rVV10_stress": {"about": "The film's stress beyond its crystal's, as the mean of its two faces. It's positive where a face would shrink, and x is along the cell's first axis.", "surface_stress_N_per_m": {"xx": -2.49, "yy": 5.78, "xy": -0.03}}, "levels_eV": {"the_top's_vacuum_over_the_bottom's": {"r²SCAN+rVV10": 0.0, "r²SCAN": 0.0, "PBEsol": 0.0, "LDA": 0.0}, "about_the_edges": "Against the vacuum beside each face. The film's own edges are its last filled and first empty levels, wherever in the film they lie. The crystal's edges are those of the bulk, placed by the mean potential at the middle layers' cations, so they leave out surface states and confinement.", "the_film's_own_edges": {"r²SCAN+rVV10": {"top": {"ionisation_energy": 5.19, "electron_affinity": 1.76}, "bottom": {"ionisation_energy": 5.19, "electron_affinity": 1.76}, "gap": 3.44}, "one-shot HSE06": {"top": {"ionisation_energy": 5.95, "electron_affinity": 1.33}, "bottom": {"ionisation_energy": 5.95, "electron_affinity": 1.33}, "gap": 4.62}}, "the_crystal's_edges": {"r²SCAN+rVV10": {"top": {"ionisation_energy": 5.62, "electron_affinity": 1.75}, "bottom": {"ionisation_energy": 5.62, "electron_affinity": 1.75}, "gap": 3.87}, "one-shot HSE06": {"top": {"ionisation_energy": 6.31, "electron_affinity": 1.25}, "bottom": {"ionisation_energy": 6.31, "electron_affinity": 1.25}, "gap": 5.06}}}, "r²SCAN+rVV10_structure": {"about": "Coordinations are Hoppe's effective ones, with their weighted bond lengths. An anion's charge is Bader's, with its hydrogens'. A face's anions are those down to 1.2 Å under its outer layer of cations.", "space_group_within_0.05_A": "Pmmn", "its_cut_leaves_two_like_faces": true, "the_crystal": {"coordination": 8.0, "bond_A": 2.2, "bader_charge_e": 2.71, "anions": ["8 O on 4 cations at 2.20 Å, -1.36 e"]}, "layers_of_cations_from_the_top": {"coordination": [5.7, 7.5, 7.9, 8.0, 8.0, 8.0, 8.0, 8.0, 8.0, 7.9, 7.5, 5.7], "bond_A": [2.117, 2.192, 2.195, 2.2, 2.199, 2.2, 2.2, 2.199, 2.2, 2.195, 2.192, 2.117], "bader_charge_e": [2.61, 2.69, 2.71, 2.71, 2.71, 2.72, 2.72, 2.71, 2.71, 2.71, 2.69, 2.61]}, "spacings_between_them_A": [1.375, 2.081, 1.653, 1.889, 1.736, 1.849, 1.736, 1.889, 1.653, 2.081, 1.375], "their_changes_from_the_crystal's_percent": [-23.4, 15.9, -8.0, 5.2, -3.3, 3.0, -3.3, 5.2, -8.0, 15.9, -23.4], "each_face's_anions_and_any_foreign_ones_inside": {"top": ["4 O on 3 cations at 2.16 Å, -1.32 e"], "bottom": ["4 O on 3 cations at 2.16 Å, -1.32 e"]}, "cell_A": [[5.08, 0.0, 0.0], [0.0, 7.184, 0.0], [0.0, 0.0, 33.8]], "fractional_positions": {"O": "0.2592 0.5000 0.7934; 0.2592 0.0000 0.7934; 0.7408 0.5000 0.7934; 0.7408 0.0000 0.7934; 0.7521 0.2500 0.7393; 0.7521 0.7500 0.7393; 0.2479 0.7500 0.7393; 0.2479 0.2500 0.7393; 0.2508 0.0000 0.6863; 0.2508 0.5000 0.6863; 0.7492 0.0000 0.6863; 0.7492 0.5000 0.6863; 0.7501 0.7500 0.6328; 0.7501 0.2500 0.6328; 0.2499 0.2500 0.6328; 0.2499 0.7500 0.6328; 0.2501 0.5000 0.5798; 0.2501 0.0000 0.5798; 0.7499 0.5000 0.5798; 0.7499 0.0000 0.5798; 0.7500 0.2500 0.5265; 0.7500 0.7500 0.5265; 0.2500 0.7500 0.5265; 0.2500 0.2500 0.5265; 0.2500 0.0000 0.4735; 0.2500 0.5000 0.4735; 0.7500 0.0000 0.4735; 0.7500 0.5000 0.4735; 0.7501 0.7500 0.4202; 0.7501 0.2500 0.4202; 0.2499 0.2500 0.4202; 0.2499 0.7500 0.4202; 0.2501 0.5000 0.3672; 0.2501 0.0000 0.3672; 0.7499 0.5000 0.3672; 0.7499 0.0000 0.3672; 0.7508 0.2500 0.3137; 0.7508 0.7500 0.3137; 0.2492 0.7500 0.3137; 0.2492 0.2500 0.3137; 0.2521 0.0000 0.2607; 0.2521 0.5000 0.2607; 0.7479 0.0000 0.2607; 0.7479 0.5000 0.2607; 0.2408 0.2500 0.2066; 0.2408 0.7500 0.2066; 0.7592 0.2500 0.2066; 0.7592 0.7500 0.2066", "Zr": "0.5000 0.2500 0.7858; 0.5000 0.7500 0.7858; 0.0000 0.5000 0.7451; 0.0000 0.0000 0.7451; 0.5000 0.7500 0.6835; 0.5000 0.2500 0.6835; 0.0000 0.0000 0.6346; 0.0000 0.5000 0.6346; 0.5000 0.2500 0.5787; 0.5000 0.7500 0.5787; 0.0000 0.5000 0.5274; 0.0000 0.0000 0.5274; 0.5000 0.7500 0.4726; 0.5000 0.2500 0.4726; 0.0000 0.0000 0.4213; 0.0000 0.5000 0.4213; 0.5000 0.2500 0.3654; 0.5000 0.7500 0.3654; 0.0000 0.5000 0.3165; 0.0000 0.0000 0.3165; 0.5000 0.7500 0.2549; 0.5000 0.2500 0.2549; 0.0000 0.0000 0.2142; 0.0000 0.5000 0.2142"}}, "run_times": ["a crystal's r²SCAN+rVV10 relaxation in VASP, with steps from PET-MAD, 2 runs (12 atoms): 330 to 446 s each on 8 vCPUs (Intel Xeon).", "a search of the faces with the learned potential PET-MAD, 2 runs (72 atoms): 331 to 619 s each on 16 vCPUs (AMD EPYC).", "a film's r²SCAN+rVV10 relaxation in VASP, with steps from PET-MAD, 5 runs (72 atoms): 843 to 2,204 s each on 16 vCPUs (AMD EPYC, Intel Xeon).", "relaxations with the learned potential PET-MAD (72 atoms): 99 s on 8 vCPUs (AMD EPYC).", "a film's single points in VASP, in r²SCAN+rVV10, r²SCAN, PBEsol and the LDA, with Bader's charges by critic2 (72 atoms): 1,035 s on 16 vCPUs (Intel Xeon).", "a film's one-shot HSE06 single point in VASP, after one in r²SCAN+rVV10 (72 atoms): 1,844 s on 16 vCPUs (AMD EPYC).", "a crystal's single points in VASP, in r²SCAN+rVV10, r²SCAN, PBEsol and the LDA, with Bader's charges by critic2, 2 runs (12 atoms): 159 to 314 s each on 8 vCPUs (AMD EPYC).", "a crystal's one-shot HSE06 single point in VASP, after one in r²SCAN+rVV10, 3 runs (12 atoms): 183 to 197 s each on 8 vCPUs (AMD EPYC).", "a crystal's r²SCAN+rVV10 relaxation in VASP, with steps from PET-MAD, 10 runs (12 to 24 atoms): 274 to 1,537 s each on 16 vCPUs (AMD EPYC, Intel Xeon).", "a crystal's single points in VASP, in r²SCAN+rVV10, r²SCAN, PBEsol and the LDA, with Bader's charges by critic2 (12 atoms): 179 s on 16 vCPUs (AMD EPYC)."]}